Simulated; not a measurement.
{"formula": "Li8TaNb7O24", "space_group": "R3", "property": "lattice thermal conductivity", "of": {"temperature_K": 300}, "method": {"name": "the phonons' Boltzmann equation with three-phonon, four-phonon and isotope scattering, and wave-like tunnelling between branches, on forces from r²SCAN", "program": "The DFT code, phono3py 4.13 and FourPhonon 1.3, with our own scripts for the force constants", "known_error": "In our test of r²SCAN near 300 K on 44 crystals that are bonded in three dimensions, it lay typically 13% above single crystals' measured values and 50% above polycrystals', and one in ten was off by a factor of 2."}, "notes": ["The conductivity is the ordered model's. Scattering by disorder is left out, so the disordered alloy's may be several times lower, above all where it mixes unlike masses.", "The conductivity is a mean over directions, for the perfect lattice as it is at 0 K, whether or not that survives to this temperature.", "The force constants were fitted to the forces in 92 randomly displaced supercells, with Born charges found by perturbation theory with r²SCAN.", "The strongest bonds set the cubic forces' share, which says little of a loosely held atom.", "The carriers' medians are weighted by the heat that each mode carries, and that of the free path needn't be the product of the other two. These medians follow whichever modes still carry the heat, so more scattering can raise them.", "Branches are counted from the lowest at each wavevector.", "The phonons' mesh has 225 wavevectors, and a listed mode's share of the heat is that of all its equivalent wavevectors together. The modes nearest Γ also stand for the longer waves that the mesh misses, so their shares, and those of the lowest frequencies, depend on the mesh.", "Tunnelling between branches is in the conductivity, and is left out of the shares of the heat and of the medians. Tunnelling isn't calculated again for any figure in grains, with one isotope or without four-phonon scattering.", "The grains' walls are taken to scatter every phonon.", "This cell is nearly made up of copies of a smaller one, whose branches it folds together, so tunnelling's share isn't settled. In our test, on structures that a learned potential relaxed and with its forces, practically pure MgO, Si and AlN in cells of 16 to 64 atoms got 11 to 25% less conductivity than in their own cells, and up to 22% of it counted as tunnelling, against under 1%.", "Wavevectors q are in the reciprocal axes of the conventional cell.", "The values leave out spin–orbit coupling.", "The remaining notes are on the crystal's structure and ground state.", "In a wide-gap oxide of Ti, V, Nb, Ta, Mo or W, the gap in r²SCAN is typically 0 to 15% below the measured edge of absorption, by our tests."], "structure": {"cell": {"a": 10.274, "c": 13.874}, "sites": [["Li", "3a", 0, 0, 0], ["Li", "3a", 0, 0, 0.4978], ["Li", "9b", 0.0001, 0.4999, 0.4984], ["Li", "9b", 0.1666, 0.8326, 0.3323], ["Ta", "3a", 0, 0, 0.7836], ["Nb", "3a", 0, 0, 0.2802], ["Nb", "9b", 0.0021, 0.5017, 0.281], ["Nb", "9b", 0.1666, 0.8334, 0.1135], ["O", "9b", 0.0222, 0.1717, 0.2171], ["O", "9b", 0.022, 0.3508, 0.7168], ["O", "9b", 0.0225, 0.6721, 0.2174], ["O", "9b", 0.0237, 0.8515, 0.7173], ["O", "9b", 0.1494, 0.4777, 0.217], ["O", "9b", 0.1497, 0.6719, 0.7173], ["O", "9b", 0.1616, 0.0185, 0.8834], ["O", "9b", 0.1615, 0.1445, 0.3839]], "relaxed_in": "r²SCAN", "starting_structure": "an ordered model of a disordered alloy, made by putting other elements into a structure from the Materials Project or the Crystallography Open Database and relaxing it with the learned potential PET-OMat"}, "values": {"conductivity_W_per_m_K": 3.7, "conductivity_by_axis_W_per_m_K": {"a": 3.5, "b": 3.5, "c": 4.2}, "isotopically_pure_conductivity_W_per_m_K": 3.7, "conductivity_in_100_nm_grains_W_per_m_K": 3.0, "lattice_thermal_diffusivity_mm2_per_s": 1.3, "isochoric_heat_capacity_MJ_per_m3_K": 2.97, "heat_carriers": {"median_free_path_nm": 18, "median_speed_km_per_s": 3.6, "median_lifetime_ps": 5.6, "percent_of_heat_capacity_that_carries_half_the_heat": 0.61}, "frequency_below_which_heat_is_carried_cm-1": {"50%": 72, "90%": 192}, "percent_of_heat_by_frequency_cm-1": {"0 to 50": 22, "50 to 100": 49, "100 to 150": 15, "150 to 200": 4, "200 to 250": 2, "250 to 300": 1, "300 to 350": 1, "350 to 400": 1, "over 400": 4}, "percent_of_heat_by_branch": {"1": 20, "2": 29, "3": 22, "4": 3, "5": 2, "6": 1, "7 to 120": 22}, "modes_that_carry_the_most_heat": [{"branch": 3, "at": "q = (1/5, 0, 0)", "equivalent_wavevectors": 6, "frequency_cm-1": 50, "speed_km_per_s": 6.6, "lifetime_ps": 10, "percent_of_heat": 6.5}, {"branch": 2, "at": "q = (1/5, 0, 0)", "equivalent_wavevectors": 6, "frequency_cm-1": 33, "speed_km_per_s": 4.4, "lifetime_ps": 18, "percent_of_heat": 5.2}, {"branch": 3, "at": "q = (0, 0, 1/3)", "equivalent_wavevectors": 2, "frequency_cm-1": 56, "speed_km_per_s": 6.7, "lifetime_ps": 18, "percent_of_heat": 5.0}, {"branch": 2, "at": "q = (0, 1/5, 1/3)", "equivalent_wavevectors": 6, "frequency_cm-1": 43, "speed_km_per_s": 3.7, "lifetime_ps": 20, "percent_of_heat": 3.9}, {"branch": 1, "at": "q = (1/5, 0, 0)", "equivalent_wavevectors": 6, "frequency_cm-1": 27, "speed_km_per_s": 3.8, "lifetime_ps": 17, "percent_of_heat": 3.8}, {"branch": 2, "at": "q = (1/5, 0, 1/3)", "equivalent_wavevectors": 6, "frequency_cm-1": 43, "speed_km_per_s": 3.6, "lifetime_ps": 20, "percent_of_heat": 3.5}, {"branch": 3, "at": "q = (1/5, 0, 1/3)", "equivalent_wavevectors": 6, "frequency_cm-1": 75, "speed_km_per_s": 6.5, "lifetime_ps": 5.8, "percent_of_heat": 3.4}, {"branch": 3, "at": "q = (0, 1/5, 1/3)", "equivalent_wavevectors": 6, "frequency_cm-1": 72, "speed_km_per_s": 6.0, "lifetime_ps": 5.8, "percent_of_heat": 2.9}], "heat_capacity_weighted_anharmonic_linewidth_percent_of_frequency": 3.0, "cubic_forces_at_classical_thermal_displacements_percent_of_harmonic": 15, "four_phonon_percent_of_heat_carrying_phonons_scattering": 6, "tunnelling_percent_of_conductivity": null}, "ground_state": {"method": "r²SCAN", "program": "dft", "energy_above_hull_meV_per_atom": 0, "magnetic_order": "none"}, "notes_on_the_results": {"notes": ["The conductivity would be 6% higher without four-phonon scattering, and unchanged in the relaxation-time approximation.", "Our own correction for the longest sound waves, which phono3py's mesh samples poorly, gives 13% of the conductivity.", "A separate calculation of its harmonic spectrum, by frozen waves, found no imaginary mode at its own wavevectors."]}, "run_times": {"this_property": ["Drawing of randomly displaced supercells: 9 s on 4 vCPUs (Intel Xeon).", "r²SCAN single point, 96 runs: from 12 s (120 atoms, 4 k-points) to 46 s (200 atoms, 4 k-points) on 16 vCPUs (AMD EPYC), summing to 39 min.", "r²SCAN DFPT permittivity and Born charges with their ground state (40 atoms, 3×3×3 k-mesh, 3×3×3 k-mesh for the density and further k-points of its own for the field's response): 30 s on 16 vCPUs (AMD EPYC).", "phono3py and FourPhonon, phonon Boltzmann transport with three-phonon scattering and randomly sampled four-phonon processes, after a fit of force constants to given forces (40 atoms, 225 three-phonon q-points): 34 min on 16 vCPUs (AMD EPYC).", "Together these used 19 vCPU-hours."]}}